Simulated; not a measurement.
{"formula": "NaBrO3", "space_group": "P2_13", "property": "relaxed structure and ground state", "method": {"name": "LDA", "program": "dft", "in_general": "The crystal is relaxed with density functional theory in a plane-wave PAW code, using LDA, the local density approximation, with spin. DFT starts from a learned potential's guess (PET-MAD or PET-OMat) where that lies near the starting structure, and from the starting structure too where the guess goes far. A few collinear magnetic orders are tried wherever a moment survives, and the relaxation keeps the starting symmetry unless such an order lowers it. All this is at 0 K, for perfectly ordered crystals, without zero-point energy, spin–orbit coupling, a Hubbard U or long-range dispersion forces.", "caveats": ["Its PAW files were made for PBE, and in tests two programs' LDA formation energies typically differed by 0.01 eV per atom, and by 0.02 in oxides."]}, "structure": {"cell": {"a": 6.492}, "sites": [["Na", "4a", 0.0793, 0.0793, 0.0793], ["Br", "4a", 0.4001, 0.4001, 0.4001], ["O", "12b", 0.0106, 0.2207, 0.4019]], "relaxed_in": "LDA", "starting_structure": "a measured one from the Crystallography Open Database", "before_relaxation": {"space_group": "P2_13", "cell": {"a": 6.707}, "sites": [["Na", "4a", 0.0775, 0.0775, 0.0775], ["Br", "4a", 0.4067, 0.4067, 0.4067], ["O", "12b", 0.0085, 0.2118, 0.4036]]}}, "values": {"volume_Å3_per_atom": 13.68, "density_g_per_cm3": 3.66, "formation_energy_eV_per_atom": -0.818, "band_gap_eV": 4.44, "least_direct_gap_eV": 4.46, "magnetic_order": "none"}, "measured": ["Measured at an unlisted temperature: a = 6.707 Å (Abrahams and Bernstein, Acta Crystallographica B 33, 3601, 1977; COD 2106225). The relaxed volume is 9.3% smaller. In the measured cell, the relaxed fractional coordinates put every atom within 0.08 Å of its measured place."], "notes_on_the_results": {"notes": ["Relaxed NaBrO₃: space group P2_13, 20 atoms in the primitive cell, 13.68 Å³ per atom, 3.66 g/cm³", "Neighbours: Na has 6 O (3 at 2.33 and 3 at 2.40 Å) [NaO₆ octahedron, angles 80 to 107°]. Br has 3 O at 1.67 Å [BrO₃ trigonal pyramid]. O has 1 Br at 1.67 Å and 2 Na at 2.33 and 2.40 Å.", "Formation energy: −0.818 eV per atom, from bcc Na (space group Im-3m), solid Br₂ (space group Cmce) and O₂ molecules.", "Magnetism: no moments survive from a start with parallel spins.", "Band gap (LDA): 4.44 eV, indirect, from a point near k = (0.37, 0.03, 0.23) to a point near k = (0.4, 0, 0). At their nearest, the two edges' k-points lie 0.23 Å⁻¹ apart. The least direct gap is 4.46 eV, at a point near k = (0.4, 0, 0). Here k is in the reciprocal axes of the conventional cell."]}, "run_times": {"this_calculation": ["LDA single point, 2 runs (20 atoms): 4 s (128 k-points) and 5 s (32 k-points, spin-polarised) on 4 vCPUs (AMD EPYC).", "LDA relaxation (20 atoms, 32 k-points, 6 steps): 13 s on 4 vCPUs (AMD EPYC).", "LDA single point with band energies, 2 runs (20 atoms, 32 k-points): 11 s (bands at 28 k-points) and 12 s (bands at 34 k-points) on 4 vCPUs (AMD EPYC).", "Together these used 3.0 vCPU-minutes."]}}